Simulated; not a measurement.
{"formula": "Pd5AuBi2", "space_group": "Pmma", "property": "optical response and colour of a metal", "method": {"name": "r²SCAN", "program": "dft", "known_error": "In our tests on 21 metals, its reflectance near 633 nm missed the measured one by 4 percentage points in the median, but by 19 to 28 in copper, TiN and AuAl₂, and in an earlier test by 38 in VN."}, "notes": ["The spectrum is that of independent particles, without local fields or spin–orbit coupling. The free electrons' damping isn't calculated, but taken as 0.1 eV. The transitions between bands are smeared by 0.1 eV, and their lifetimes, which would smooth peaks and dips, are left out.", "A reflectance is a flat surface's at normal incidence, and the colour is that of its mirror reflection in daylight. They and ε are means over polarisations. The film is free-standing and has that mean ε, and the sunlight is AM1.5G. The sphere is far smaller than the wavelength, and a value for a range is a mean over photon energy.", "The lowest plasmon is taken as the first energy at which ε₁ rises through zero with an ε₂ under 2, or under 5 if that zero is sharp."], "structure": {"cell": {"a": 9.386, "b": 6.378, "c": 4.767}, "sites": [["Pd", "2a", 0, 0, 0], ["Pd", "4h", 0, 0.246, 0.5], ["Pd", "4k", 0.25, 0.2462, 0.0934], ["Au", "2f", 0.25, 0.5, 0.5764], ["Bi", "2b", 0, 0.5, 0], ["Bi", "2e", 0.25, 0, 0.5924]], "relaxed_in": "r²SCAN", "starting_structure": "a calculated one, made by putting other elements into a structure from the Materials Project or the Crystallography Open Database and relaxing it with the learned potential PET-OMat"}, "values": {"unscreened_plasma_energy_of_free_electrons_eV": 4.47, "least_unscreened_plasma_energy_over_polarisations_eV": 3.55, "polarisation_of_plasmon_and_onset": "along b", "lowest_plasmon_eV": null, "interband_onset_eV": null, "reflectance_percent": {"450 nm": 55, "550 nm": 52, "633 nm": 55, "650 nm": 55}, "permittivity_at_633_nm": {"ε1": -2.2, "ε2": 19}, "interband_ε2": {"0.5 eV": 75, "0.75 eV": 44, "1 eV": 31, "1.25 eV": 25, "1.5 eV": 23, "2 eV": 18, "3 eV": 14, "5 eV": 6.7}, "plasmonic_quality_−ε1/ε2_at_633_nm": 0.12, "colour_CIELAB": {"L*": 78, "a*": 1, "b*": -1, "C*": 2}, "sunlight_absorbed_by_an_opaque_piece_percent": 39, "daylight_through_a_10_nm_film_percent": 24, "width_of_hyperbolic_range_eV": 0.0, "absorption_of_a_small_sphere_in_water_um2_per_um3": {"400 to 700 nm": 15, "700 to 1350 nm": 5.6}, "mean_interband_ε2_from_800_to_2500_nm": 36}, "ground_state": {"method": "r²SCAN", "program": "dft", "energy_above_hull_meV_per_atom": 24, "magnetic_order": "none"}, "notes_on_the_results": {"notes": ["The free electrons' plasma energy is 4.47 eV (3.5 along a, 5.1 along b and 4.6 along c). The plasmon is given for light polarised along b, where the crystal conducts best. That polarisation's ε₁ first rises through zero at 2.07 eV, but with an ε₂ of 15 that is too damped to count as a plasmon. That polarisation has no plasmon up to 24 eV.", "For light polarised along b, the ε₂ of the transitions between bands is already over 1 at 0.3 eV, the lowest energy that is looked at, so no onset is given.", "At 633 nm, depending on the polarisation, it reflects 55% along a, 51% along b and 57% along c, a contrast of 6 points.", "The absorption of a small sphere of it in water has no strong, clear peak between 0.5 and 5 eV, but rises to 73 μm² per μm³ by 5 eV. The sphere's plasmon needs ε₁ near −3.5 and a small ε₂.", "From 2.07 eV to 2.71 eV, ε₁ is negative for one polarisation and positive for another. But to count as hyperbolic it has to be larger in size than ε₂ in both, and no such range is 0.05 eV wide. Within that stretch it comes nearest at 2.56 eV, where ε is −2.9 + 19i along a, 1.9 + 17i along b and −3.3 + 17i along c."]}, "run_times": {"this_property": ["r²SCAN single point with independent-particle optics (16 atoms, 210 k-points, 105-point k-mesh for the optics, 276 bands, k·p interpolation between the k-points): 9.6 min on 4 vCPUs (Intel Xeon)."]}}